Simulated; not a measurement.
{"step": "MoOF4* + AlH2* → MoOF3* + AlH2F*", "face": "Mo(110)", "about": "Part of a network of reactions for the thermal atomic layer deposition of Mo on itself. The slab was cut from the crystal at rev-vdW-DF2's lattice (a = 3.149 Å), and is 6.7 Å thick, with its lowest 50% of atoms held. In rev-vdW-DF2's tests of this slab with Cl, CO and an adatom, a finer k-mesh than the energies' moved an energy of adsorption by up to 0.03 eV (1.5%), a wider cell (where the site was the same) by 0.02 eV (0.8%), and more held layers by 0.02 eV (0.9%), where the percentages are of those energies' mean size. ", "method": "Plane-wave PAW DFT in our DFT code. rev-vdW-DF2 made the structures and vibrations, from starts that learned potentials proposed, and r²SCAN+rVV10, optB88-vdW and RPBE are single points on those structures. optB88-vdW is close kin to rev-vdW-DF2, so their agreement shows little, and RPBE has no dispersion, so it binds large fragments too weakly. A star marks what is adsorbed. Each fragment is alone in its cell on a clean face, where a film that grows is crowded and rough. Energies are electronic, with no zero-point energy unless they say so. The slab is Mo64, with its lowest 32 atoms held, in a cell of 1.12 nm² by 22.5 Å, with a dipole correction. Its k-mesh is 2×2 shifted for structures and 3×3 for energies, which are extrapolated from a Gaussian smearing of 0.2 eV. Each energy had a search for lower electronic states. rev-vdW-DF2's also tested for a magnet, and the other methods have spin only where it found one. Wavenumbers are with the slab held still, so by the reduced mass the stretch of a bond to one of its atoms is too low, by up to about half where that atom is much the lighter. Reactants and products are each at their lowest found, and apart, from runs that aren't among those timed here. For a metal complex that any cycle doses, a whole silane, H2, O2, O3 and N2O, that is only among the forms in which it lands from the gas. Atoms count as bonded within 1.22 times the sum of their covalent radii plus 0.1 Å, and hollows of different stacking aren't told apart.", "search": "The learned potential PET-MAD began 36 scans and 80 guesses with the bonds half made, and refined the lowest, which it also tried at 24 other places. Another learned potential climbed from 32 copies of the lowest tops. DFT tried 3 of the lowest paths, and a lower one may exist. Moves between sites and conformers are taken to be faster than the step. One calculator jumped between all these structures, which is the likely cause of any warning on its trajectory's energy.", "known_errors": ["Against 15 barriers of small molecules on Ru, Rh, Ir and NiAl, derived from measurements (three are those of functionals that match molecular beams, one of them RPBE), the mean absolute error was 0.41 eV (46% of the mean size) in rev-vdW-DF2, 0.50 (55%) in r²SCAN+rVV10, 0.35 (39%) in optB88-vdW and 0.16 (18%) in RPBE. On average rev-vdW-DF2 put the 7 from the gas 0.56 eV (77%) too low, the 5 splittings on the surface 0.29 eV (31%) too low and the 3 recombinations 0.28 eV (22%) too high. In rev-vdW-DF2, 29 differences between them of over 0.2 eV (0.87 on average) were 58% off, and 86% had the right sign. So rev-vdW-DF2 missed our pass mark (0.2 eV and 25%, with differences under 50% off and 85% right in sign). RPBE met it. Trends between faces are barely tested. No measured case had a halogen, a precursor or a large ligand, or was on Mo or a silicide.", "In all 26 whole reactions that were checked against tabulated enthalpies (of metal halides, carbonyls and RuO₄), all four methods put the way from the gaseous precursor to the film too far uphill, by a mean 1.6 to 1.9 eV a molecule (47% to 57% of the mean size). Their spread doesn't show this error, and how it's shared among the steps is unknown.", "A random 162 steps were searched again on PET-MAD alone, about three times as hard and from another seed. In rev-vdW-DF2 its top was over 0.1 eV lower (about 14% of a typical barrier) in 24, and that much higher in 11. Only 10 of the lower ones were converged saddles that lead to the products, and those were at most 0.5 eV lower.", "As a test of the program alone, VASP made r²SCAN+rVV10 single points on the same structures for 1099 steps of smaller fragments without spin. Its barriers differed from our DFT code's by a mean 0.004 eV (0.6% of their mean size), and by at most 0.03."], "outcome": "The top is a saddle that was converged on DFT's forces, with a negative curvature along its mode. DFT relaxations from its two sides gave the structures before and after it. Those could stop at 0.05 eV/Å, so either may be a shelf and no true minimum.", "top_above_the_reactants_eV": {"rev-vdW-DF2": 0.28, "r²SCAN+rVV10": 0.28, "optB88-vdW": 0.27, "RPBE": 0.37, "range": "0.10 eV, 33% of their mean size (0.01 eV without RPBE)"}, "reaction_energy_eV": {"rev-vdW-DF2": -1.4, "r²SCAN+rVV10": -1.35, "optB88-vdW": -1.38, "RPBE": -1.76, "range": "0.41 eV, 28% of their mean size (0.05 eV without RPBE)", "signs": "agree"}, "rates": {"about": "By transition-state theory, at kT/h over the highest in free energy of the top and the two sides, with no tunnelling, diffusion or count of equivalent paths. Where two fragments meet, a constant is per site, and is to be multiplied by both coverages. The adsorbate's atoms vibrate harmonically on a rigid slab, with imaginary modes and those under 50 cm⁻¹ raised to that, which understates the entropy of what is loosely bound.", "°C": [200, 300, 400], "forward": {"rev-vdW-DF2_zero_point_change_to_the_top_eV": -0.01, "rev-vdW-DF2_prefactor_over_the_top_at_300_°C_per_s": "2.0e+12", "log10_rate_constant_per_s": {"rev-vdW-DF2": [9.4, 9.9, 10.3], "r²SCAN+rVV10": [9.4, 9.9, 10.3], "optB88-vdW": [9.5, 10.0, 10.3], "RPBE": [8.4, 9.1, 9.6], "range": [1.1, 0.9, 0.7], "range_without_RPBE": [0.1, 0.1, 0.0]}}, "backward": {"rev-vdW-DF2_zero_point_change_to_the_top_eV": -0.03, "rev-vdW-DF2_prefactor_over_the_top_at_300_°C_per_s": "1.1e+12", "log10_rate_constant_per_s": {"rev-vdW-DF2": [-5.6, -2.5, -0.3], "r²SCAN+rVV10": [-5.1, -2.1, 0.1], "optB88-vdW": [-5.3, -2.3, -0.1], "RPBE": [-10.4, -6.5, -3.7], "range": [5.3, 4.4, 3.8], "range_without_RPBE": [0.5, 0.4, 0.4]}}}, "in_rev-vdW-DF2": {"apart": {"MoOF4*": "Mo to 4 Mo; F to 1 Mo (×3); O to 3 Mo", "AlH2*": "Al to 4 Mo; H to 1 Mo", "AlH2F*": "Al to 3 Mo; H to 1 Mo (×2)", "MoOF3*": "Mo to 4 Mo; F to 1 Mo (×2); O to 1 Mo"}, "along_the_path": {"before": {"eV_against_the_top_on_the_structures_mesh": -0.02, "parting_Mo1–F4_Å": 2.18, "forming_F4–Al7_Å": 2.98, "bonded": "Mo to 4 Mo; F to 1 Mo (×3); O to 3 Mo; Al to 4 Mo; H to 1 Mo"}, "top": {"eV_against_the_top_on_the_structures_mesh": 0.0, "parting_Mo1–F4_Å": 2.24, "forming_F4–Al7_Å": 2.52, "bonded": "Mo to 4 Mo; F to 1 Mo (×3); O to 3 Mo; Al to 4 Mo; H to 1 Mo"}, "after": {"eV_against_the_top_on_the_structures_mesh": -0.89, "parting_Mo1–F4_Å": 4.93, "forming_F4–Al7_Å": 1.79, "bonded": "Mo to 3 Mo; F to 1 Mo (×3); O to 3 Mo; Al to 3 Mo; H to 2 Mo"}}, "at_the_top": {"bonds_to_the_slab_Å": {"Mo1–Mo(s)": [2.65, 2.73, 2.74, 3.33], "F2–Mo(s)": [2.26], "F3–Mo(s)": [2.23], "F4–Mo(s)": [2.12], "O6–Mo(s)": [2.06, 2.09, 2.1], "Al7–Mo(s)": [2.63, 2.71, 2.96, 3.11], "H8–Mo(s)": [1.82]}, "own_bonds_Å": {"Mo1–F2": 2.01, "Mo1–F3": 2.04, "Mo1–F4": 2.24, "Mo1–F5": 1.87, "Mo1–O6": 2.19, "Al7–H8": 1.83, "Al7–H9": 1.58}, "bader_charge_e": -1.92, "bader_charges_e": {"Mo1": 1.57, "F2": -0.66, "F3": -0.66, "F4": -0.73, "F5": -0.59, "O6": -1.09, "Al7": 1.49, "H8": -0.58, "H9": -0.67}, "work_function_eV": {"clean": 4.84, "with_it": 5.37}, "d_band_centre_of_the_bonded_atoms_when_clean_eV": -0.21, "largest_move_of_a_slab_atom_Å": 0.22, "wavenumbers_cm-1": "89i 67 82 108 147 152 168 179 198 213 228 270 278 301 324 354 376 424 429 446 465 479 506 622 944 1507 1895", "structure_Å": "Mo1 0.00 0.00 2.16; F2 1.34 -1.48 2.43; F3 0.25 2.02 2.23; F4 -1.96 1.08 2.17; F5 -1.04 -1.00 3.35; O6 1.92 0.60 1.29; Al7 -3.92 2.68 2.16; H8 -4.59 1.02 1.79; H9 -3.86 2.88 3.73; Mo(s) 1.52 -1.15 0.20; Mo(s) 0.60 1.65 0.06; Mo(s) -1.17 -1.06 0.03; Mo(s) -2.12 1.53 0.10; Mo(s) 3.33 1.49 0.08; Mo(s) -5.74 4.05 0.04; Mo(s) -4.92 1.47 0.05; Mo(s) -3.01 4.05 0.00"}}, "run_times": ["a search for a fragment's poses with the learned potential PET-MAD (70 atoms): 1,180 s on 16 vCPUs (AMD EPYC).", "a search for a step's saddles with the learned potential PET-MAD (73 atoms): 2,537 s on 16 vCPUs (AMD EPYC).", "rev-vdW-DF2 search for a saddle and its ends in our DFT code, with the learned potential PET-MAD choosing the steps (73 atoms): 1,976 s on 16 vCPUs (Intel Xeon).", "rev-vdW-DF2 relaxation of a slab in our DFT code (64 atoms): 29 s on 16 vCPUs (AMD EPYC).", "rev-vdW-DF2 single point on a slab in our DFT code, with a search for lower electronic states, 3 runs (64 to 73 atoms): 19 to 969 s each on 16 vCPUs (AMD EPYC, Intel Xeon).", "r²SCAN+rVV10 single point on a slab in our DFT code, with a search for lower electronic states, 2 runs (64 to 73 atoms): 123 to 152 s each on 16 vCPUs (AMD EPYC).", "optB88-vdW single point on a slab in our DFT code, with a search for lower electronic states, 2 runs (64 to 73 atoms): 37 to 51 s each on 16 vCPUs (AMD EPYC).", "RPBE single point on a slab in our DFT code, with a search for lower electronic states, 2 runs (64 to 73 atoms): 32 to 190 s each on 16 vCPUs (AMD EPYC, Intel Xeon).", "searches for saddles and their ends with a learned potential, and not DFT (73 atoms): 37 s on one shared H100.", "rev-vdW-DF2 force constants of an adsorbate by finite differences in our DFT code, 2 runs (73 atoms): 376 to 1,194 s each on 16 vCPUs (AMD EPYC, Intel Xeon)."]}